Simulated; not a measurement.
{"material": "amorphous Zr₅₇Ti₃₁Nb₁₂ oxide", "family": "amorphous high-κ oxides", "design": {"base": "Zr", "second": "Ti", "second_percent": 31, "third": "Nb", "third_percent": 12, "fourth": null, "fourth_percent": 0, "nitrogen": 0}, "nominal_atomic_percent": {"Nb": 3.92, "O": 67.32, "Ti": 10.13, "Zr": 18.63}, "method": "One cell of this glass, which learned potentials quenched from the melt and DFT then relaxed. One cell's values scatter about the glass's. Springs kept the hot anions from pairing. So fast a quench leaves more disorder than a real glass has, and the composition may really crystallise or unmix. VASP then calculated the cells in r²SCAN+rVV10 at one k-point, without spin. A cell counts as relaxed if no force is over 0.15 eV/Å. A learned potential proposes how the ions follow a strain or a field, and directions in which it slides are pinned. That can leave one cell's modulus a fifth too high. The moduli are Voigt's averages, an upper bound. Neighbours are counted within 1.32 times the cation's usual distance to its three nearest anions, and their means are over the cations. The mean bond length averages each kind of bond's median. The formation energy is from the elements' crystals and molecules, whose runs had their own cutoff and k-meshes, with no correction. The electrons' responses are plain r²SCAN's. The spectrum is of independent electrons on a finer mesh, with the empty bands raised by HSE06's shift. Tauc's line is fitted where α is 30,000 to 200,000 per cm, and no gap is given where it ends well below the cells' lowest transitions. The index is at 633 nm, from ε∞ in a finite field, with that spectrum's dispersion.", "check_against_measurements": {"summary": "Against measurements on dense films and bulk glasses of oxides and oxynitrides, this method's mean error, and its root-mean-square error in a change, were: density 1% low and 5% (45 cases); Young's modulus 18% low and 21% (29 cases); index 1% high and 3% (34 cases); dielectric constant κ 3% low and 37% (76 cases); Tauc gap 13% low and 23% (31 cases, and 1 with no value). Over amorphous materials of all sorts, they were 1% high and 2% for 50 bond lengths, and 1% high and 13% for 53 coordination numbers. No formation energy or thermal conductivity was compared.", "properties": {"density": {"bar": "met", "least_change_taken_as_resolved": "12%"}, "Young's modulus": {"bar": "missed, with an error in a change of 21% (23% among films), against a bar of 11% and 64% for predicting no change", "least_change_taken_as_resolved": "26%"}, "refractive index": {"bar": "missed, with an error in a change of 4.1% among films, against a bar of 3.5% and 19% for predicting no change", "least_change_taken_as_resolved": "7%"}, "dielectric constant κ": {"bar": "missed, with an error in a change of 37% (45% among films), against a bar of 15% and 90% for predicting no change", "least_change_taken_as_resolved": "57%"}, "Tauc gap": {"bar": "missed, with an error in a change of 23%, against a bar of 9% and 39% for predicting no change", "least_change_taken_as_resolved": "26%"}, "mean bond length": {"bar": "missed, with an error in a change of 2.7% among films, against a bar of 2% and 22% for predicting no change", "least_change_taken_as_resolved": "4%"}, "mean coordination number": {"bar": "missed, with an error in a change of 13% (15% among films), against a bar of 10% and 69% for predicting no change", "least_change_taken_as_resolved": "17%"}}}, "known_limit": "In the comparison with measurements, five of nine films with much La or Zr had a calculated κ of 1.6 to 1.8 times the measured one, though two of LaLuO₃ had a third too little. So a rise in κ that comes from adding either may not be real.", "atoms_in_the_cell": {"Nb": 4, "O": 66, "Ti": 10, "Zr": 18}, "density_g_per_cm3": 4.828, "mean_coordination": 5.938, "mean_bond_length_angstrom": 2.053, "formation_energy_ev_per_atom": -3.424, "static_dielectric_constant": 24.277, "refractive_index": 2.233, "tauc_gap_ev": 4.392, "electronic_dielectric_constant": 4.767, "hse06_gap_between_levels_at_gamma_ev": 4.278, "failures": ["It gave no elastic constants. They came out unstable, which this method's noise can cause."], "structure_from_the_learned_potential": {"cubic_cell_side_angstrom": 10.703, "positions_angstrom": {"Nb": [[5.948, 4.526, 6.668], [7.371, 7.259, 8.756], [7.647, 4.201, 0.179], [10.225, 7.643, 3.811]], "O": [[2.418, 2.28, 1.004], [1.26, 6.554, 0.613], [8.694, 7.956, 7.239], [4.682, 7.852, 5.294], [0.469, 1.8, 9.421], [5.472, 1.704, 8.309], [7.952, 2.474, 1.337], [10.103, 2.039, 7.113], [3.354, 8.373, 3.16], [8.967, 0.313, 9.01], [7.184, 1.53, 3.906], [6.684, 8.989, 7.715], [6.78, 5.836, 10.209], [2.03, 3.578, 7.472], [7.413, 0.812, 6.512], [4.207, 9.046, 8.828], [0.226, 0.186, 0.747], [4.383, 4.138, 7.807], [10.279, 1.284, 3.29], [4.127, 0.244, 0.279], [6.644, 7.486, 2.876], [9.042, 7.06, 2.378], [6.534, 8.308, 10.274], [10.31, 4.591, 6.984], [6.391, 5.183, 4.971], [3.232, 1.754, 9.221], [9.221, 5.086, 0.551], [9.123, 6.383, 4.874], [0.563, 7.571, 5.564], [6.686, 1.013, 10.315], [4.478, 0.306, 6.299], [8.948, 4.125, 3.385], [6.673, 4.799, 1.874], [6.435, 9.698, 5.074], [8.98, 7.949, 10.373], [1.433, 6.71, 3.354], [1.233, 10.099, 8.857], [9.176, 9.085, 4.323], [0.507, 7.178, 8.447], [8.568, 2.962, 9.612], [5.223, 2.721, 5.805], [6.257, 6.267, 7.589], [2.446, 8.938, 0.122], [3.845, 4.939, 2.583], [5.091, 2.168, 1.593], [8.38, 10.446, 1.421], [10.072, 10.4, 6.475], [3.197, 4.471, 10.575], [3.133, 6.459, 8.632], [0.697, 3.213, 4.556], [1.891, 1.127, 6.673], [2.911, 5.608, 5.38], [1.092, 4.374, 2.305], [10.516, 2.805, 1.038], [2.362, 0.1, 2.093], [7.329, 3.611, 7.333], [4.927, 0.361, 3.495], [3.14, 2.474, 3.839], [2.753, 8.616, 6.755], [5.978, 9.61, 1.683], [5.726, 3.585, 10.35], [0.478, 8.683, 2.273], [4.11, 7.169, 0.916], [1.196, 10.31, 4.382], [8.855, 5.989, 8.639], [0.828, 4.52, 9.588]], "Ti": [[10.347, 3.173, 2.97], [0.66, 10.506, 2.656], [10.586, 0.459, 8.14], [5.99, 1.105, 5.174], [5.019, 1.834, 10.183], [2.123, 7.667, 1.684], [0.321, 3.387, 8.063], [3.642, 1.437, 2.51], [2.883, 4.762, 8.778], [1.403, 3.72, 0.629]], "Zr": [[7.651, 5.657, 3.477], [4.866, 9.158, 6.856], [7.814, 8.504, 1.258], [2.209, 8.295, 8.641], [7.453, 1.734, 8.341], [6.705, 0.979, 2.052], [2.62, 7.512, 4.979], [10.264, 6.431, 10.171], [4.653, 8.99, 0.086], [5.3, 8.829, 3.567], [2.433, 4.406, 3.888], [9.328, 1.312, 0.212], [10.033, 6.506, 6.829], [2.048, 0.477, 10.541], [4.813, 5.226, 0.93], [8.202, 9.6, 6.168], [3.63, 2.032, 7.241], [0.464, 1.221, 5.34]]}}, "structure_relaxed_by_dft": {"cubic_cell_side_angstrom": 10.686, "positions_angstrom": {"Nb": [[5.944, 4.516, 6.656], [7.359, 7.254, 8.766], [7.655, 4.189, 0.19], [10.222, 7.662, 3.805]], "O": [[2.399, 2.296, 1.011], [1.293, 6.479, 0.606], [8.689, 7.951, 7.282], [4.661, 7.856, 5.281], [0.461, 1.776, 9.397], [5.477, 1.715, 8.287], [7.967, 2.489, 1.339], [10.07, 2.008, 7.108], [3.35, 8.366, 3.126], [8.951, 0.296, 9.014], [7.196, 1.514, 3.86], [6.667, 8.969, 7.691], [6.793, 5.884, 10.273], [1.996, 3.539, 7.473], [7.409, 0.805, 6.494], [4.201, 9.033, 8.825], [0.238, 0.188, 0.751], [4.354, 4.125, 7.752], [10.285, 1.258, 3.284], [4.133, 0.275, 0.287], [6.614, 7.473, 2.849], [9.036, 7.042, 2.38], [6.534, 8.354, 10.244], [10.291, 4.573, 6.954], [6.388, 5.221, 4.986], [3.238, 1.753, 9.186], [9.232, 5.064, 0.583], [9.089, 6.41, 4.874], [0.541, 7.564, 5.554], [6.674, 1.032, 10.306], [4.486, 0.318, 6.27], [8.917, 4.103, 3.413], [6.661, 4.769, 1.885], [6.421, 9.691, 5.059], [8.971, 7.926, 10.351], [1.428, 6.722, 3.35], [1.254, 10.087, 8.843], [9.149, 9.102, 4.287], [0.512, 7.151, 8.434], [8.584, 2.965, 9.589], [5.246, 2.727, 5.766], [6.234, 6.242, 7.634], [2.44, 8.931, 0.141], [3.787, 4.924, 2.568], [5.067, 2.219, 1.56], [8.374, 10.443, 1.407], [10.054, 10.363, 6.474], [3.201, 4.44, 10.543], [3.136, 6.434, 8.631], [0.687, 3.187, 4.559], [1.903, 1.113, 6.626], [2.884, 5.621, 5.387], [1.042, 4.382, 2.345], [10.518, 2.805, 1.038], [2.362, 0.11, 2.107], [7.339, 3.604, 7.312], [4.924, 0.388, 3.457], [3.135, 2.47, 3.861], [2.735, 8.598, 6.766], [5.981, 9.608, 1.679], [5.753, 3.617, 10.291], [0.464, 8.646, 2.214], [4.116, 7.145, 0.892], [1.163, 10.193, 4.379], [8.841, 5.948, 8.642], [0.811, 4.5, 9.585]], "Ti": [[10.311, 3.152, 2.972], [0.659, 10.461, 2.642], [10.567, 0.43, 8.142], [6.012, 1.109, 5.135], [4.997, 1.862, 10.147], [2.141, 7.625, 1.681], [0.282, 3.373, 8.058], [3.622, 1.464, 2.499], [2.866, 4.735, 8.757], [1.404, 3.77, 0.66]], "Zr": [[7.649, 5.663, 3.472], [4.84, 9.154, 6.854], [7.81, 8.493, 1.253], [2.204, 8.267, 8.658], [7.462, 1.735, 8.319], [6.673, 0.99, 1.999], [2.603, 7.533, 4.976], [10.255, 6.404, 10.162], [4.654, 8.987, 0.094], [5.293, 8.829, 3.556], [2.398, 4.393, 3.913], [9.325, 1.312, 0.211], [9.999, 6.486, 6.817], [2.051, 0.491, 10.526], [4.822, 5.203, 0.936], [8.183, 9.571, 6.158], [3.64, 2.038, 7.192], [0.459, 1.17, 5.329]]}}, "run_times": ["melt and quench on the learned potential PET-MAD-S 1.6 (with VASP's single points, to correct its pressure), 6 runs (98 to 101 atoms): 2,996 to 5,809 s each on 4 vCPUs (AMD EPYC, Intel Xeon).", "r²SCAN+rVV10 relaxation in VASP, 6 runs (98 to 101 atoms): 485 to 1,724 s each on 16 vCPUs (AMD EPYC, Intel Xeon).", "r²SCAN response to a field in VASP, 4 runs (98 to 101 atoms): 1,988 to 2,837 s each on 16 vCPUs (AMD EPYC).", "r²SCAN+rVV10 force constants in VASP, 4 runs (98 to 101 atoms): 619 to 797 s each on 16 vCPUs (AMD EPYC).", "r²SCAN+rVV10 elastic constants in VASP, 5 runs (98 to 101 atoms): 817 to 2,088 s each on 16 vCPUs (AMD EPYC, Intel Xeon).", "HSE06 levels in VASP, 4 runs (98 to 101 atoms): 254 to 432 s each on 16 vCPUs (AMD EPYC, Intel Xeon).", "r²SCAN optical spectrum in VASP, 4 runs (98 to 101 atoms): 514 to 1,317 s each on 16 vCPUs (AMD EPYC).", "r²SCAN+rVV10 elastic constants in VASP, with no result: 1,361 s on 16 vCPUs (AMD EPYC)."]}